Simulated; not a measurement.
{"formula": "Cu2Si", "space_group": "Cmcm", "property": "orbital make-up of the electronic states", "method": {"name": "r²SCAN, with Löwdin's projections of the states", "program": "our DFT code", "known_error": "In our tests on 61 crystals, our DFT code and VASP agreed within 0.05 eV on a centre and 1 point on a share nine times in ten, but another choice of orbitals often changes a share by 10 to 60% of itself, and typically moves a centre by 0.1 eV, or by 0.3 for an early metal's d and 0.7 for a metal's p."}, "notes": ["Our DFT code projects the states on free atoms' orbitals, made orthogonal by Löwdin's method, and our own script averages over energy, so counts and shares are approximate.", "A shell's centre is the mean energy of the middle 80% of its filled states, over all its element's atoms, and its marks are the means around their 10% and 90% points. Its count includes its share of the bonds, so a formally empty shell has one too.", "Energies are from the Fermi level, and states are counted down to −12 eV, or −17 for Si 3p. A shell may have gaps between its marks, so its centre is a mean and needn't be a level. Weight in a distant band can pull a mark far out, and the centre too.", "Densities of states are of both spins, and are converged to about 5%, except beside narrow peaks and in dips. Those at the Fermi level are averaged over about 0.1 eV, so beside a steep edge they take in its tail.", "The rest of the states lies in shells that aren't named, such as most elements' outer s, or in no orbital, as between the atoms. Most metals' empty p shells aren't projected on, so their neighbours' counts and shares take in part of that weight."], "values": {"filled_shells": {"Cu 3d": {"electrons_per_atom": 9.7, "centre_eV": -4.07, "lower_mark_eV": -5.6, "upper_mark_eV": -2.8}, "Si 3p": {"electrons_per_atom": 3.2, "centre_eV": -5.06, "lower_mark_eV": -9.0, "upper_mark_eV": -1.2}}, "states_at_the_fermi_level_per_eV_per_atom": 0.16, "mean_states_per_eV_per_atom_in_ranges_from_the_fermi_level": {"−1.5 to 0 eV": 0.27, "−0.3 to 0 eV": 0.16, "0 to 0.3 eV": 0.18, "0 to 1.5 eV": 0.26}, "shares_at_the_fermi_level_percent": {"Si 3p": 45, "Cu 3d": 25, "the rest": 30}, "states_at_the_fermi_level_per_eV_per_atom_of_its_element": {"Cu 3d": 0.062, "Si 3p": 0.22}}, "structure": {"cell": {"a": 7.495, "b": 4.34, "c": 4.389}, "sites": [["Cu", "8g", 0.1659, 0.1825, 0.25], ["Si", "4c", 0, 0.68, 0.25]], "relaxed_in": "r²SCAN", "starting_structure": "a calculated one from the Alexandria database"}, "ground_state": {"method": "r²SCAN", "program": "our DFT code", "energy_above_hull_meV_per_atom": 89, "magnetic_order": "none"}, "notes_on_the_results": {"notes": ["Within 1.5 eV of the Fermi level the density of states, per eV and atom and averaged over about 0.1 eV, is highest (0.42) at +1.40 eV. Within 1.5 eV of the Fermi level it is lowest (0.15) at −0.05 eV."]}, "run_times": {"this_property": ["Our DFT code, r²SCAN single point with density of states (6 atoms, 800 k-points, 4,860-point k-mesh for the density of states): 25 s on 16 vCPUs (Intel Xeon)."]}}